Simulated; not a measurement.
{"formula": "MgHfTi", "space_group": "P4/nmm", "property": "orbital make-up of the electronic states", "method": {"name": "r²SCAN, with Löwdin's projections of the states", "program": "our DFT code", "known_error": "In our tests on 61 crystals, our DFT code and VASP agreed within 0.05 eV on a centre and 1 point on a share nine times in ten, but another choice of orbitals often changes a share by 10 to 60% of itself, and typically moves a centre by 0.1 eV, or by 0.3 for an early metal's d and 0.7 for a metal's p."}, "notes": ["Our DFT code projects the states on free atoms' orbitals, made orthogonal by Löwdin's method, and our own script averages over energy, so counts and shares are approximate.", "A shell's centre is the mean energy of the middle 80% of its filled states, over all its element's atoms, and its marks are the means around their 10% and 90% points. Its count includes its share of the bonds, so a formally empty shell has one too.", "Energies are from the Fermi level, and states are counted down to −17 eV. A shell may have gaps between its marks, so its centre is a mean and needn't be a level. Weight in a distant band can pull a mark far out, and the centre too.", "Densities of states are of both spins, and are converged to about 5%, except beside narrow peaks and in dips. Those at the Fermi level are averaged over about 0.1 eV, so beside a steep edge they take in its tail.", "The rest of the states lies in shells that aren't named, such as most elements' outer s, or in no orbital, as between the atoms. Most metals' empty p shells aren't projected on, so their neighbours' counts and shares take in part of that weight.", "These states are calculated without spin–orbit coupling, which would split Hf 5d."], "caution": "The crystal's structure or ground state is in some doubt; see the notes after the results.", "values": {"filled_shells": {"Hf 5d": {"electrons_per_atom": 3.4, "centre_eV": -1.48, "lower_mark_eV": -3.0, "upper_mark_eV": -0.3}, "Ti 3d": {"electrons_per_atom": 2.8, "centre_eV": -1.27, "lower_mark_eV": -2.6, "upper_mark_eV": -0.3}}, "states_at_the_fermi_level_per_eV_per_atom": 0.67, "mean_states_per_eV_per_atom_in_ranges_from_the_fermi_level": {"−1.5 to 0 eV": 1.0, "−0.3 to 0 eV": 0.85, "0 to 0.3 eV": 0.79, "0 to 1.5 eV": 1.06}, "shares_at_the_fermi_level_percent": {"Ti 3d": 48, "Hf 5d": 29, "the rest": 22}, "states_at_the_fermi_level_per_eV_per_atom_of_its_element": {"Hf 5d": 0.58, "Ti 3d": 0.97}}, "structure": {"origin_choice": 2, "cell": {"a": 3.012, "c": 13.689}, "sites": [["Mg", "2c", 0.25, 0.25, 0.0904], ["Hf", "2c", 0.25, 0.25, 0.7257], ["Ti", "2c", 0.25, 0.25, 0.4242]], "relaxed_in": "r²SCAN", "starting_structure": "a calculated one from the Alexandria database"}, "ground_state": {"method": "r²SCAN", "program": "our DFT code", "energy_above_hull_meV_per_atom": 55, "magnetic_order": "antiferromagnetic", "kind_of_order_is_decided_in_this_method": false}, "notes_on_the_results": {"notes": ["Within 1.5 eV of the Fermi level the density of states, per eV and atom and averaged over about 0.1 eV, is highest (1.86) at +1.15 eV. It stays above half of that from +0.73 to +1.43 eV. Within 1.5 eV of the Fermi level it is lowest (0.64) at +0.35 eV.", "The remaining notes are on the crystal's structure and ground state.", "The crystal's relaxation began in space group Cmme with 6 atoms in the primitive cell, and ended within 0.03 Å of the higher symmetry of space group P4/nmm.", "The magnetic order is undecided, since the lowest states are too close to rank with confidence. DFT often gives a metal weak moments that the real one lacks, so this one's may not be real."]}, "run_times": {"this_property": ["Our DFT code, r²SCAN single point with density of states (12 atoms, 432 k-points, 1,452-point k-mesh for the density of states, spin-polarised): 49 s on 16 vCPUs (AMD EPYC)."]}}